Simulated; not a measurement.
{"formula": "Zn(NH3)CO3", "space_group": "Pna2_1", "property": "infrared spectrum", "method": {"name": "r²SCAN+rVV10, from the harmonic vibrations at Γ and the Born charges, with the response to a field in r²SCAN", "program": "dft", "known_error": "In our tests of r²SCAN on 200 measured infrared and Raman lines of 41 crystals, half of the frequencies were within 1.6% and nine in ten within 7%, soft ones worst, but no intensity was compared with a measurement."}, "notes": ["By symmetry, the optical modes are 27A2, seen in Raman spectra alone; and 26A1 + 26B1 + 26B2, seen in both Raman and infrared spectra.", "Only a few kinds of bond are examined in naming a mode's motion, so it may also stretch others.", "The lines are at their harmonic, transverse frequencies. Stability away from Γ wasn't calculated. Intensities are areas, averaged over directions and for a mole of the formula as it's written. A relative one has the largest as 100, and is null where symmetry forbids the line. Brackets give the direction of the field that is absorbed. Only the main shares of the kinetic energy are given.", "Harmonic stretches of bonds to H lie several per cent above the real ones.", "The remaining notes are on the crystal's structure and ground state.", "The gap in r²SCAN+rVV10 is typically 20 to 30% too narrow, by our tests."], "caution": "Some of these results are doubtful; see the notes after them.", "values": {"infrared_active_lines": 78, "strongest_line_cm-1": 1410, "its_intensity_km_per_mol": 956, "total_intensity_km_per_mol": 4888, "highest_polar_longitudinal_frequency_cm-1": 3499, "lines": [{"frequency_cm-1": 45, "symmetry": "A2", "relative_intensity": null, "raman_active": true, "kinetic_energy": "Zn 52%, O 28%"}, {"frequency_cm-1": 49, "symmetry": "A1 (∥ c)", "relative_intensity": 0, "raman_active": true, "kinetic_energy": "Zn 54%, O 29%"}, {"frequency_cm-1": 70, "symmetry": "B2 (∥ b)", "relative_intensity": 0, "raman_active": true, "kinetic_energy": "Zn 53%, O 35%"}, {"frequency_cm-1": 70, "symmetry": "B1 (∥ a)", "relative_intensity": 0, "raman_active": true, "kinetic_energy": "Zn 48%, O 32%"}, {"frequency_cm-1": 77, "symmetry": "A1 (∥ c)", "relative_intensity": 0, "raman_active": true, "kinetic_energy": "Zn 56%, O 30%"}, {"frequency_cm-1": 78, "symmetry": "B1 (∥ a)", "relative_intensity": 0, "raman_active": true, "kinetic_energy": "Zn 38%, O 36%"}, {"frequency_cm-1": 81, "symmetry": "A2", "relative_intensity": null, "raman_active": true, "kinetic_energy": "O 49%, Zn 27%"}, {"frequency_cm-1": 94, "symmetry": "A2", "relative_intensity": null, "raman_active": true, "kinetic_energy": "O 55%, Zn 19%"}, {"frequency_cm-1": 102, "symmetry": "B2 (∥ b)", "relative_intensity": 0, "raman_active": true, "kinetic_energy": "Zn 57%, O 36%"}, {"frequency_cm-1": 121, "symmetry": "B2 (∥ b)", "relative_intensity": 2, "raman_active": true, "kinetic_energy": "O 74%", "motion": "turns CO₃ groups"}, {"frequency_cm-1": 122, "symmetry": "A1 (∥ c)", "relative_intensity": 2, "raman_active": true, "kinetic_energy": "O 78%"}, {"frequency_cm-1": 129, "symmetry": "A2", "relative_intensity": null, "raman_active": true, "kinetic_energy": "Zn 57%, O 37%"}, {"frequency_cm-1": 135, "symmetry": "B1 (∥ a)", "relative_intensity": 0, "raman_active": true, "kinetic_energy": "O 61%, Zn 29%"}, {"frequency_cm-1": 136, "symmetry": "A1 (∥ c)", "relative_intensity": 0, "raman_active": true, "kinetic_energy": "O 64%"}, {"frequency_cm-1": 137, "symmetry": "B2 (∥ b)", "relative_intensity": 0, "raman_active": true, "kinetic_energy": "O 46%, Zn 22%, N 20%"}, {"frequency_cm-1": 146, "symmetry": "A2", "relative_intensity": null, "raman_active": true, "kinetic_energy": "O 41%, Zn 34%, N 17%"}, {"frequency_cm-1": 151, "symmetry": "B1 (∥ a)", "relative_intensity": 0, "raman_active": true, "kinetic_energy": "O 78%", "motion": "turns CO₃ groups"}, {"frequency_cm-1": 155, "symmetry": "A1 (∥ c)", "relative_intensity": 1, "raman_active": true, "kinetic_energy": "N 42%, O 27%, Zn 16%"}, {"frequency_cm-1": 161, "symmetry": "A2", "relative_intensity": null, "raman_active": true, "kinetic_energy": "N 43%, Zn 31%, H 18%", "motion": "shifts NH₃ groups"}, {"frequency_cm-1": 164, "symmetry": "B2 (∥ b)", "relative_intensity": 0, "raman_active": true, "kinetic_energy": "N 38%, O 31%, H 16%"}, {"frequency_cm-1": 178, "symmetry": "A1 (∥ c)", "relative_intensity": 0, "raman_active": true, "kinetic_energy": "O 64%, N 18%", "motion": "turns CO₃ groups"}, {"frequency_cm-1": 184, "symmetry": "B1 (∥ a)", "relative_intensity": 0, "raman_active": true, "kinetic_energy": "N 49%, Zn 23%, H 23%", "motion": "shifts NH₃ groups"}, {"frequency_cm-1": 187, "symmetry": "B2 (∥ b)", "relative_intensity": 4, "raman_active": true, "kinetic_energy": "N 44%, O 30%", "motion": "shifts NH₃ groups"}, {"frequency_cm-1": 196, "symmetry": "A2", "relative_intensity": null, "raman_active": true, "kinetic_energy": "O 78%", "motion": "turns CO₃ groups"}, {"frequency_cm-1": 197, "symmetry": "B1 (∥ a)", "relative_intensity": 0, "raman_active": true, "kinetic_energy": "O 34%, N 32%, Zn 19%"}, {"frequency_cm-1": 205, "symmetry": "A1 (∥ c)", "relative_intensity": 1, "raman_active": true, "kinetic_energy": "N 60%, H 21%", "motion": "shifts NH₃ groups"}, {"frequency_cm-1": 206, "symmetry": "B1 (∥ a)", "relative_intensity": 2, "raman_active": true, "kinetic_energy": "O 47%, N 34%"}, {"frequency_cm-1": 218, "symmetry": "A2", "relative_intensity": null, "raman_active": true, "kinetic_energy": "N 48%, O 32%, H 17%", "motion": "shifts NH₃ groups"}, {"frequency_cm-1": 221, "symmetry": "B2 (∥ b)", "relative_intensity": 0, "raman_active": true, "kinetic_energy": "O 44%, N 34%"}, {"frequency_cm-1": 273, "symmetry": "A1 (∥ c)", "relative_intensity": 0, "raman_active": true, "kinetic_energy": "H 70%", "motion": "turns NH₃ groups"}, {"frequency_cm-1": 276, "symmetry": "B2 (∥ b)", "relative_intensity": 0, "raman_active": true, "kinetic_energy": "H 92%", "motion": "turns NH₃ groups"}, {"frequency_cm-1": 277, "symmetry": "B1 (∥ a)", "relative_intensity": 0, "raman_active": true, "kinetic_energy": "H 92%", "motion": "turns NH₃ groups"}, {"frequency_cm-1": 280, "symmetry": "A2", "relative_intensity": null, "raman_active": true, "kinetic_energy": "H 88%", "motion": "turns NH₃ groups"}, {"frequency_cm-1": 290, "symmetry": "B2 (∥ b)", "relative_intensity": 9, "raman_active": true, "kinetic_energy": "O 59%, Zn 25%", "motion": "shifts CO₃ groups"}, {"frequency_cm-1": 291, "symmetry": "A1 (∥ c)", "relative_intensity": 9, "raman_active": true, "kinetic_energy": "O 45%, Zn 25%, H 20%"}, {"frequency_cm-1": 317, "symmetry": "B1 (∥ a)", "relative_intensity": 11, "raman_active": true, "kinetic_energy": "O 56%, Zn 30%"}, {"frequency_cm-1": 319, "symmetry": "A2", "relative_intensity": null, "raman_active": true, "kinetic_energy": "O 64%", "motion": "shifts CO₃ groups"}, {"frequency_cm-1": 321, "symmetry": "B2 (∥ b)", "relative_intensity": 2, "raman_active": true, "kinetic_energy": "O 73%", "motion": "shifts CO₃ groups"}, {"frequency_cm-1": 330, "symmetry": "A1 (∥ c)", "relative_intensity": 0, "raman_active": true, "kinetic_energy": "O 57%, Zn 26%"}, {"frequency_cm-1": 332, "symmetry": "A2", "relative_intensity": null, "raman_active": true, "kinetic_energy": "O 66%, Zn 18%", "motion": "shifts CO₃ groups"}, {"frequency_cm-1": 335, "symmetry": "B1 (∥ a)", "relative_intensity": 2, "raman_active": true, "kinetic_energy": "O 70%", "motion": "shifts CO₃ groups"}, {"frequency_cm-1": 378, "symmetry": "A1 (∥ c)", "relative_intensity": 2, "raman_active": true, "kinetic_energy": "O 86%", "motion": "turns CO₃ groups"}, {"frequency_cm-1": 380, "symmetry": "B1 (∥ a)", "relative_intensity": 0, "raman_active": true, "kinetic_energy": "O 80%", "motion": "turns CO₃ groups"}, {"frequency_cm-1": 381, "symmetry": "A2", "relative_intensity": null, "raman_active": true, "kinetic_energy": "O 74%, Zn 21%", "motion": "turns CO₃ groups"}, {"frequency_cm-1": 393, "symmetry": "B2 (∥ b)", "relative_intensity": 0, "raman_active": true, "kinetic_energy": "O 70%, Zn 24%", "motion": "turns CO₃ groups"}, {"frequency_cm-1": 452, "symmetry": "A1 (∥ c)", "relative_intensity": 0, "raman_active": true, "kinetic_energy": "N 67%, Zn 17%, H 16%", "motion": "shifts NH₃ groups"}, {"frequency_cm-1": 453, "symmetry": "A2", "relative_intensity": null, "raman_active": true, "kinetic_energy": "N 64%, Zn 19%", "motion": "shifts NH₃ groups"}, {"frequency_cm-1": 454, "symmetry": "B1 (∥ a)", "relative_intensity": 0, "raman_active": true, "kinetic_energy": "N 67%, Zn 18%", "motion": "shifts NH₃ groups"}, {"frequency_cm-1": 457, "symmetry": "B2 (∥ b)", "relative_intensity": 0, "raman_active": true, "kinetic_energy": "N 67%, Zn 17%", "motion": "shifts NH₃ groups"}, {"frequency_cm-1": 664, "symmetry": "B1 (∥ a)", "relative_intensity": 10, "raman_active": true, "kinetic_energy": "H 85%", "motion": "turns NH₃ groups"}, {"frequency_cm-1": 673, "symmetry": "B2 (∥ b)", "relative_intensity": 4, "raman_active": true, "kinetic_energy": "H 86%", "motion": "turns NH₃ groups"}, {"frequency_cm-1": 685, "symmetry": "A1 (∥ c)", "relative_intensity": 5, "raman_active": true, "kinetic_energy": "H 84%", "motion": "turns NH₃ groups"}, {"frequency_cm-1": 705, "symmetry": "A2", "relative_intensity": null, "raman_active": true, "kinetic_energy": "H 78%", "motion": "turns NH₃ groups"}, {"frequency_cm-1": 717, "symmetry": "A1 (∥ c)", "relative_intensity": 5, "raman_active": true, "kinetic_energy": "H 57%, O 31%", "motion": "turns NH₃ groups"}, {"frequency_cm-1": 728, "symmetry": "A2", "relative_intensity": null, "raman_active": true, "kinetic_energy": "H 66%, O 21%", "motion": "turns NH₃ groups"}, {"frequency_cm-1": 737, "symmetry": "B2 (∥ b)", "relative_intensity": 2, "raman_active": true, "kinetic_energy": "O 61%, H 31%", "motion": "bends CO₃ groups"}, {"frequency_cm-1": 742, "symmetry": "B2 (∥ b)", "relative_intensity": 2, "raman_active": true, "kinetic_energy": "O 84%", "motion": "bends CO₃ groups"}, {"frequency_cm-1": 743, "symmetry": "A2", "relative_intensity": null, "raman_active": true, "kinetic_energy": "O 79%", "motion": "bends CO₃ groups"}, {"frequency_cm-1": 746, "symmetry": "A1 (∥ c)", "relative_intensity": 2, "raman_active": true, "kinetic_energy": "O 62%, H 30%", "motion": "bends CO₃ groups"}, {"frequency_cm-1": 746, "symmetry": "B1 (∥ a)", "relative_intensity": 0, "raman_active": true, "kinetic_energy": "O 87%", "motion": "bends CO₃ groups"}, {"frequency_cm-1": 750, "symmetry": "A1 (∥ c)", "relative_intensity": 0, "raman_active": true, "kinetic_energy": "O 90%", "motion": "bends CO₃ groups"}, {"frequency_cm-1": 754, "symmetry": "B1 (∥ a)", "relative_intensity": 2, "raman_active": true, "kinetic_energy": "O 89%", "motion": "bends CO₃ groups"}, {"frequency_cm-1": 758, "symmetry": "A2", "relative_intensity": null, "raman_active": true, "kinetic_energy": "O 76%, H 16%", "motion": "bends CO₃ groups"}, {"frequency_cm-1": 762, "symmetry": "B2 (∥ b)", "relative_intensity": 0, "raman_active": true, "kinetic_energy": "H 51%, O 39%", "motion": "turns NH₃ groups"}, {"frequency_cm-1": 763, "symmetry": "B1 (∥ a)", "relative_intensity": 0, "raman_active": true, "kinetic_energy": "H 83%", "motion": "turns NH₃ groups"}, {"frequency_cm-1": 837, "symmetry": "A1 (∥ c)", "relative_intensity": 5, "raman_active": true, "kinetic_energy": "C 78%, O 22%", "motion": "bends CO₃ groups"}, {"frequency_cm-1": 839, "symmetry": "B1 (∥ a)", "relative_intensity": 0, "raman_active": true, "kinetic_energy": "C 77%, O 23%", "motion": "bends CO₃ groups"}, {"frequency_cm-1": 839, "symmetry": "B2 (∥ b)", "relative_intensity": 0, "raman_active": true, "kinetic_energy": "C 77%, O 23%", "motion": "bends CO₃ groups"}, {"frequency_cm-1": 840, "symmetry": "A2", "relative_intensity": null, "raman_active": true, "kinetic_energy": "C 76%, O 22%", "motion": "bends CO₃ groups"}, {"frequency_cm-1": 1095, "symmetry": "A2", "relative_intensity": null, "raman_active": true, "kinetic_energy": "O 99%", "motion": "stretches C–O symmetrically"}, {"frequency_cm-1": 1096, "symmetry": "B1 (∥ a)", "relative_intensity": 0, "raman_active": true, "kinetic_energy": "O 100%", "motion": "stretches C–O symmetrically"}, {"frequency_cm-1": 1105, "symmetry": "B2 (∥ b)", "relative_intensity": 0, "raman_active": true, "kinetic_energy": "O 99%", "motion": "stretches C–O symmetrically"}, {"frequency_cm-1": 1106, "symmetry": "A1 (∥ c)", "relative_intensity": 0, "raman_active": true, "kinetic_energy": "O 99%", "motion": "stretches C–O symmetrically"}, {"frequency_cm-1": 1270, "symmetry": "A1 (∥ c)", "relative_intensity": 11, "raman_active": true, "kinetic_energy": "H 85%, N 15%", "motion": "bends NH₃ groups"}, {"frequency_cm-1": 1270, "symmetry": "A2", "relative_intensity": null, "raman_active": true, "kinetic_energy": "H 84%, N 15%", "motion": "bends NH₃ groups"}, {"frequency_cm-1": 1286, "symmetry": "B1 (∥ a)", "relative_intensity": 9, "raman_active": true, "kinetic_energy": "H 83%", "motion": "bends NH₃ groups"}, {"frequency_cm-1": 1286, "symmetry": "B2 (∥ b)", "relative_intensity": 22, "raman_active": true, "kinetic_energy": "H 84%", "motion": "bends NH₃ groups"}, {"frequency_cm-1": 1410, "symmetry": "B1 (∥ a)", "relative_intensity": 100, "raman_active": true, "kinetic_energy": "C 71%, O 25%", "motion": "stretches C–O antisymmetrically"}, {"frequency_cm-1": 1432, "symmetry": "A1 (∥ c)", "relative_intensity": 9, "raman_active": true, "kinetic_energy": "C 72%, O 26%", "motion": "stretches C–O antisymmetrically"}, {"frequency_cm-1": 1453, "symmetry": "B2 (∥ b)", "relative_intensity": 91, "raman_active": true, "kinetic_energy": "C 70%, O 25%", "motion": "stretches C–O antisymmetrically"}, {"frequency_cm-1": 1468, "symmetry": "A2", "relative_intensity": null, "raman_active": true, "kinetic_energy": "C 72%, O 27%", "motion": "stretches C–O antisymmetrically"}, {"frequency_cm-1": 1473, "symmetry": "A1 (∥ c)", "relative_intensity": 25, "raman_active": true, "kinetic_energy": "C 72%, O 26%", "motion": "stretches C–O antisymmetrically"}, {"frequency_cm-1": 1522, "symmetry": "B2 (∥ b)", "relative_intensity": 9, "raman_active": true, "kinetic_energy": "C 70%, O 28%", "motion": "stretches C–O antisymmetrically"}, {"frequency_cm-1": 1526, "symmetry": "A2", "relative_intensity": null, "raman_active": true, "kinetic_energy": "C 69%, O 27%", "motion": "stretches C–O antisymmetrically"}, {"frequency_cm-1": 1539, "symmetry": "B1 (∥ a)", "relative_intensity": 24, "raman_active": true, "kinetic_energy": "C 71%, O 29%", "motion": "stretches C–O antisymmetrically"}, {"frequency_cm-1": 1633, "symmetry": "B1 (∥ a)", "relative_intensity": 0, "raman_active": true, "kinetic_energy": "H 94%", "motion": "bends NH₃ groups"}, {"frequency_cm-1": 1633, "symmetry": "A1 (∥ c)", "relative_intensity": 0, "raman_active": true, "kinetic_energy": "H 94%", "motion": "bends NH₃ groups"}, {"frequency_cm-1": 1636, "symmetry": "B2 (∥ b)", "relative_intensity": 5, "raman_active": true, "kinetic_energy": "H 92%", "motion": "bends NH₃ groups"}, {"frequency_cm-1": 1639, "symmetry": "A2", "relative_intensity": null, "raman_active": true, "kinetic_energy": "H 91%", "motion": "bends NH₃ groups"}, {"frequency_cm-1": 1669, "symmetry": "B2 (∥ b)", "relative_intensity": 1, "raman_active": true, "kinetic_energy": "H 95%", "motion": "bends NH₃ groups"}, {"frequency_cm-1": 1670, "symmetry": "A1 (∥ c)", "relative_intensity": 1, "raman_active": true, "kinetic_energy": "H 95%", "motion": "bends NH₃ groups"}, {"frequency_cm-1": 1671, "symmetry": "A2", "relative_intensity": null, "raman_active": true, "kinetic_energy": "H 95%", "motion": "bends NH₃ groups"}, {"frequency_cm-1": 1674, "symmetry": "B1 (∥ a)", "relative_intensity": 0, "raman_active": true, "kinetic_energy": "H 95%", "motion": "bends NH₃ groups"}, {"frequency_cm-1": 3364, "symmetry": "B2 (∥ b)", "relative_intensity": 4, "raman_active": true, "kinetic_energy": "H 97%", "motion": "stretches N–H symmetrically"}, {"frequency_cm-1": 3364, "symmetry": "B1 (∥ a)", "relative_intensity": 1, "raman_active": true, "kinetic_energy": "H 97%", "motion": "stretches N–H symmetrically"}, {"frequency_cm-1": 3368, "symmetry": "A1 (∥ c)", "relative_intensity": 16, "raman_active": true, "kinetic_energy": "H 97%", "motion": "stretches N–H symmetrically"}, {"frequency_cm-1": 3370, "symmetry": "A2", "relative_intensity": null, "raman_active": true, "kinetic_energy": "H 97%", "motion": "stretches N–H symmetrically"}, {"frequency_cm-1": 3441, "symmetry": "A1 (∥ c)", "relative_intensity": 6, "raman_active": true, "kinetic_energy": "H 92%", "motion": "stretches N–H antisymmetrically"}, {"frequency_cm-1": 3443, "symmetry": "A2", "relative_intensity": null, "raman_active": true, "kinetic_energy": "H 92%", "motion": "stretches N–H antisymmetrically"}, {"frequency_cm-1": 3445, "symmetry": "B2 (∥ b)", "relative_intensity": 48, "raman_active": true, "kinetic_energy": "H 92%", "motion": "stretches N–H antisymmetrically"}, {"frequency_cm-1": 3447, "symmetry": "B1 (∥ a)", "relative_intensity": 5, "raman_active": true, "kinetic_energy": "H 92%", "motion": "stretches N–H antisymmetrically"}, {"frequency_cm-1": 3491, "symmetry": "A1 (∥ c)", "relative_intensity": 13, "raman_active": true, "kinetic_energy": "H 92%", "motion": "stretches N–H antisymmetrically"}, {"frequency_cm-1": 3492, "symmetry": "A2", "relative_intensity": null, "raman_active": true, "kinetic_energy": "H 92%", "motion": "stretches N–H antisymmetrically"}, {"frequency_cm-1": 3494, "symmetry": "B1 (∥ a)", "relative_intensity": 17, "raman_active": true, "kinetic_energy": "H 92%", "motion": "stretches N–H antisymmetrically"}, {"frequency_cm-1": 3497, "symmetry": "B2 (∥ b)", "relative_intensity": 2, "raman_active": true, "kinetic_energy": "H 92%", "motion": "stretches N–H antisymmetrically"}]}, "structure": {"cell": {"a": 9.197, "b": 7.544, "c": 5.256}, "sites": [["Zn", "4a", 0.1426, 0.1825, 0], ["C", "4a", 0.122, 0.8616, 0.2578], ["O", "4a", 0.0148, 0.1065, 0.7241], ["O", "4a", 0.1606, 0.7188, 0.3731], ["O", "4a", 0.218, 0.9687, 0.1745], ["N", "4a", 0.0607, 0.3455, 0.2605], ["H", "4a", 0.0446, 0.6304, 0.7112], ["H", "4a", 0.0612, 0.2818, 0.4321], ["H", "4a", 0.11, 0.4654, 0.2861]], "relaxed_in": "r²SCAN+rVV10", "starting_structure": "a calculated one from the Materials Project"}, "ground_state": {"method": "r²SCAN+rVV10", "program": "dft", "energy_above_hull_meV_per_atom": 3, "magnetic_order": "none"}, "notes_on_the_results": {"notes": ["The second strongest line, at 1453 cm⁻¹, is 91% as strong as the strongest, so a small error could make them change places.", "The Born charges, as means over directions and each element's atoms, are 1.99 for Zn, 2.11 for C, −1.46 for O, −0.83 for N and 0.37 for H. A line's dipole needn't follow from the mean Born charges, since their principal values run from 0.27 to 3.18 for C and from −2.66 to −0.55 for O."]}, "run_times": {"this_property": ["r²SCAN+rVV10 finite-difference Γ-point phonons with their ground state (36 atoms, 45 k-points): 7.3 min on 16 vCPUs (Intel Xeon).", "r²SCAN DFPT permittivity and Born charges with their ground state (36 atoms, 45 k-points, further k-points of its own for the field's response): 20 s on 16 vCPUs (AMD EPYC).", "Together these used 2.0 vCPU-hours."]}}